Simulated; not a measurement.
{"material": "ScPd₃ on ZnTe(110)", "family": "metallic compounds on III–V and II–VI semiconductors", "design": {"semiconductor": "ZnTe", "face": "(110)", "contact": "ScPd3"}, "name": "ScPd₃ on ZnTe(110)", "semiconductor": "ZnTe", "semiconductor_face": "(110)", "contact": "ScPd3", "contact_structure": "relaxed from COD 1523568", "contact_space_group": "Pm-3m", "spin": "none, so any magnetic order is left out", "terminating_element": null, "segregated_element": null, "method": "Periodic cells of alternating semiconductor and contact, each with two interfaces and its own orientation of the contact, which takes the strain. The learned potential PET-MAD chose each cell's endings and arrangement. Our DFT code then relaxed all but the semiconductor's middle in r²SCAN (PAW, 480 eV). A barrier joins r²SCAN's Fermi level to the bulk's HSE06 band edges through the electrostatic potential in that middle, with spin–orbit coupling in the valence edge. It and the interface energy are means of the cell's two interfaces. The interface energy is against the bulk semiconductor and the strained contact, whose strain energy is the learned potential's, at the chemical potentials given, and against the pure element for any added atoms. A relaxation has settled once its forces are under 0.12 eV/Å and the next step promises under 0.03 eV, or once they are under 0.35 eV/Å and two steps have gained under 0.03 eV.", "check_against_measurements": {"summary": "This method failed its comparison with measurements on such contacts. Against 47 published barriers of cleanly laid contacts on III–V crystals, nearly all pure metals and two on an antimony-covered face, it was 0.30 eV off (root mean square), and 0.19 eV too low on average. The difference between two contacts on one crystal was 0.22 eV off, which is worse than the 0.17 eV of predicting none, though the difference between two semiconductors under one metal did beat that. These compounds, the ordered alloys and interface energies are unchecked. So these values are this method's, and aren't known to be a real contact's.", "properties": {}}, "notes": ["with one cell, the barrier is that of the arrangement found, and another search could give a different one", "every interface is clean and at 0 K; the search lets the outer 3 to 4 Å of each crystal mix, which for a reactive metal can take up most or all of the contact, as that may be only 11 Å thick", "the search is short and can miss the lowest arrangement, and the barriers have no image lowering or band bending", "the k-mesh is shifted to leave out the zone's centre, so states at a band's very edge aren't sampled; a negative barrier means that the Fermi level lies in the band, and its size is rough", "VASP supplied the band edges' small steps from the k-mesh to the true extrema, and the spin–orbit shift", "the comparison with measurements above has no II–VI crystal; in a separate one, electron barriers on ZnS, ZnTe and CdTe were nearly 0.4 eV too low"], "caution": "Some of these results are doubtful; see the notes after them.", "electron_barrier_eV": 0.95, "hole_barrier_eV": 1.01, "hse06_band_gap_eV": 1.96, "interface_energy_J_per_m2": 0.52, "values_are": "means over the cells", "cells_without_a_result": 0, "barrier_standard_error_eV": 0.14, "barrier_standard_error_is": "from the 0.14 eV by which such a contact's cells usually scatter", "chemical_potentials_against_the_elements_eV": {"Zn": -0.57, "Te": -0.57, "Sc": -1.77, "Pd": -0.59}, "cells": [{"contact_face": "(210)", "contact_strains_percent": [2.6, -2.7], "area_angstrom2": 105.8, "formula": "Pd67Sc25Te48Zn43", "electron_barrier_eV": 0.95, "hole_barrier_eV": 1.01, "interface_energy_J_per_m2": 0.52, "k_mesh": [4, 2, 1], "largest_force_eV_per_angstrom": 0.065, "relaxation_settled": true, "thickest_mixed_layer_angstrom": 0.7, "contact_atoms": 92, "contact_atoms_over_3.6_angstrom_from_the_semiconductors": 57, "structure_from_the_learned_potential": {"lattice_angstrom": [[8.647, 0.0, 0.0], [0.0, 12.229, 0.0], [-0.251, -5.181, 38.643]], "species": ["Pd", "Pd", "Pd", "Pd", "Pd", "Pd", "Sc", "Sc", "Sc", "Pd", "Pd", "Pd", "Pd", "Pd", "Pd", "Pd", "Pd", "Pd", "Sc", "Pd", "Pd", "Pd", "Sc", "Sc", "Zn", "Te", "Pd", "Te", "Te", "Sc", "Te", "Te", "Zn", "Te", "Te", "Zn", "Zn", "Te", "Zn", "Zn", "Te", "Te", "Te", "Zn", "Zn", "Zn", "Te", "Te", "Te", "Te", "Te", "Zn", "Zn", "Zn", "Zn", "Te", "Te", "Te", "Te", "Zn", "Zn", "Zn", "Zn", "Te", "Te", "Te", "Te", "Zn", "Zn", "Zn", "Zn", "Te", "Te", "Te", "Te", "Zn", "Zn", "Zn", "Zn", "Te", "Te", "Te", "Te", "Zn", "Zn", "Zn", "Zn", "Te", "Te", "Te", "Te", "Zn", "Zn", "Zn", "Zn", "Te", "Zn", "Te", "Zn", "Zn", "Te", "Te", "Zn", "Zn", "Zn", "Zn", "Te", "Te", "Te", "Zn", "Te", "Te", "Te", "Zn", "Te", "Te", "Zn", "Sc", "Sc", "Pd", "Pd", "Pd", "Sc", "Pd", "Pd", "Pd", "Pd", "Pd", "Pd", "Pd", "Pd", "Pd", "Sc", "Sc", "Sc", "Pd", "Pd", "Pd", "Pd", "Pd", "Pd", "Sc", "Sc", "Sc", "Pd", "Pd", "Pd", "Pd", "Pd", "Pd", "Pd", "Pd", "Pd", "Sc", "Sc", "Sc", "Pd", "Pd", "Pd", "Pd", "Pd", "Pd", "Pd", "Pd", "Pd", "Sc", "Sc", "Sc", "Pd", "Pd", "Pd", "Pd", "Pd", "Pd", "Pd", "Pd", "Pd", "Sc", "Sc", "Sc", "Pd", "Pd", "Pd"], "cartesian_positions_angstrom": [[0.907, 0.381, -15.894], [5.191, 2.387, -15.853], [0.893, 8.508, -15.841], [0.888, 4.46, -15.865], [5.144, 10.588, -15.741], [5.203, 6.519, -15.663], [7.821, 10.602, -15.13], [7.824, 2.36, -15.107], [7.785, 6.538, -14.912], [3.505, 4.457, -14.913], [3.474, 0.379, -14.9], [3.478, 8.534, -14.796], [1.752, 2.462, -14.108], [6.116, 4.399, -14.049], [1.712, 10.622, -14.044], [1.776, 6.4, -14.048], [6.075, 0.264, -13.944], [6.052, 8.822, -13.876], [4.342, 2.434, -13.319], [0.033, 4.388, -13.213], [0.035, 8.589, -13.171], [0.034, 0.443, -13.202], [4.435, 6.252, -13.008], [4.199, 10.838, -12.983], [7.342, 10.703, -12.353], [6.992, 2.347, -12.171], [2.635, 4.313, -12.179], [2.544, 8.428, -12.12], [2.347, 0.922, -11.882], [0.596, 6.265, -11.657], [6.661, 7.54, -11.587], [4.314, 4.727, -10.002], [2.274, 2.906, -9.869], [4.452, 10.769, -9.798], [8.566, 10.766, -9.778], [6.445, 3.21, -9.632], [2.181, 9.46, -9.556], [0.093, 4.499, -9.502], [6.501, 9.176, -9.446], [4.259, 6.059, -7.613], [2.173, 7.686, -7.606], [6.466, 1.559, -7.596], [2.192, 1.524, -7.603], [8.64, 0.03, -7.575], [4.337, 12.228, -7.569], [0.045, 6.156, -7.468], [6.46, 7.534, -7.463], [0.0, 10.701, -5.405], [0.0, 4.586, -5.405], [4.324, 10.701, -5.405], [4.324, 4.586, -5.405], [2.162, 3.057, -5.405], [2.162, 9.172, -5.405], [6.486, 3.057, -5.405], [6.486, 9.172, -5.405], [2.162, 1.529, -3.243], [2.162, 7.643, -3.243], [6.486, 1.529, -3.243], [6.486, 7.643, -3.243], [4.324, 6.115, -3.243], [4.324, 0.0, -3.243], [0.0, 6.115, -3.243], [0.0, 0.0, -3.243], [4.324, 4.586, -1.081], [4.324, 10.701, -1.081], [0.0, 4.586, -1.081], [0.0, 10.701, -1.081], [6.486, 9.172, -1.081], [6.486, 3.057, -1.081], [2.162, 9.172, -1.081], [2.162, 3.057, -1.081], [6.486, 7.643, 1.081], [6.486, 1.529, 1.081], [2.162, 7.643, 1.081], [2.162, 1.529, 1.081], [0.0, 0.0, 1.081], [0.0, 6.115, 1.081], [4.324, 0.0, 1.081], [4.324, 6.115, 1.081], [0.0, 10.701, 3.243], [0.0, 4.586, 3.243], [4.324, 10.701, 3.243], [4.324, 4.586, 3.243], [2.162, 3.057, 3.243], [2.162, 9.172, 3.243], [6.486, 3.057, 3.243], [6.486, 9.172, 3.243], [2.162, 1.529, 5.405], [2.162, 7.643, 5.405], [6.486, 1.529, 5.405], [6.486, 7.643, 5.405], [4.324, 6.115, 5.405], [4.324, 0.0, 5.405], [0.0, 6.115, 5.405], [0.0, 0.0, 5.405], [0.015, 10.54, 7.429], [6.415, 9.174, 7.522], [4.33, 4.581, 7.563], [6.521, 3.091, 7.56], [2.165, 3.087, 7.557], [4.295, 10.708, 7.582], [0.018, 4.65, 7.607], [2.214, 9.062, 7.657], [0.05, 0.024, 9.336], [4.365, 0.218, 9.538], [8.638, 6.379, 9.59], [6.31, 7.657, 9.698], [6.612, 1.558, 9.725], [2.104, 1.575, 9.749], [4.219, 5.944, 9.819], [2.226, 7.716, 10.042], [0.064, 10.623, 11.469], [4.226, 3.974, 11.727], [6.426, 9.283, 11.76], [4.075, 11.349, 12.041], [8.241, 5.271, 12.068], [7.896, 1.466, 12.251], [2.388, 1.593, 12.873], [2.183, 9.241, 12.91], [6.578, 11.549, 13.009], [6.52, 3.424, 13.098], [6.536, 7.216, 13.119], [2.265, 5.453, 13.165], [4.84, 9.351, 13.82], [0.55, 11.809, 13.776], [0.502, 3.254, 13.833], [4.874, 1.349, 13.91], [0.488, 7.386, 13.896], [4.789, 5.412, 14.035], [3.112, 11.501, 14.682], [3.103, 3.345, 14.777], [3.09, 7.452, 14.745], [7.437, 9.473, 14.748], [7.403, 5.352, 14.979], [7.406, 1.335, 15.005], [1.372, 9.491, 15.539], [1.435, 1.34, 15.636], [5.704, 11.478, 15.692], [5.673, 7.444, 15.727], [1.405, 5.364, 15.7], [5.669, 3.334, 15.786], [3.999, 9.482, 16.574], [3.999, 1.282, 16.589], [4.001, 5.399, 16.658], [8.321, 7.44, 16.57], [8.338, 11.507, 16.523], [8.331, 3.352, 16.612], [6.615, 9.476, 17.44], [6.593, 1.305, 17.538], [6.593, 5.39, 17.535], [2.276, 7.451, 17.436], [2.294, 11.493, 17.387], [2.298, 3.341, 17.47], [0.569, 9.476, 18.319], [0.582, 1.298, 18.36], [0.572, 5.394, 18.371], [4.873, 7.44, 18.389], [4.881, 11.498, 18.37], [4.876, 3.346, 18.446], [3.161, 9.476, 19.23], [3.177, 1.303, 19.253], [3.159, 5.39, 19.276], [7.485, 7.437, 19.243], [7.494, 11.508, 19.241], [7.488, 3.34, 19.289], [5.769, 9.476, 20.103], [5.766, 1.314, 20.196], [5.745, 5.375, 20.184], [1.45, 7.436, 20.1], [1.456, 11.512, 20.096], [1.459, 3.336, 20.131], [8.381, 9.475, 20.98], [8.373, 1.315, 21.053], [8.388, 5.382, 20.99], [4.033, 7.424, 21.053], [4.058, 11.518, 21.053], [4.037, 3.335, 21.134], [2.328, 9.486, 21.872], [2.349, 1.313, 21.886], [2.338, 5.361, 21.927], [6.647, 7.424, 21.912], [6.657, 11.517, 21.928], [6.643, 3.354, 21.995]]}, "structure_relaxed_in_r2scan": {"lattice_angstrom": [[8.647, 0.0, 0.0], [0.0, 12.229, 0.0], [-0.276, -5.191, 38.63]], "species": ["Pd", "Pd", "Pd", "Pd", "Pd", "Pd", "Sc", "Sc", "Sc", "Pd", "Pd", "Pd", "Pd", "Pd", "Pd", "Pd", "Pd", "Pd", "Sc", "Pd", "Pd", "Pd", "Sc", "Sc", "Zn", "Te", "Pd", "Te", "Te", "Sc", "Te", "Te", "Zn", "Te", "Te", "Zn", "Zn", "Te", "Zn", "Zn", "Te", "Te", "Te", "Zn", "Zn", "Zn", "Te", "Te", "Te", "Te", "Te", "Zn", "Zn", "Zn", "Zn", "Te", "Te", "Te", "Te", "Zn", "Zn", "Zn", "Zn", "Te", "Te", "Te", "Te", "Zn", "Zn", "Zn", "Zn", "Te", "Te", "Te", "Te", "Zn", "Zn", "Zn", "Zn", "Te", "Te", "Te", "Te", "Zn", "Zn", "Zn", "Zn", "Te", "Te", "Te", "Te", "Zn", "Zn", "Zn", "Zn", "Te", "Zn", "Te", "Zn", "Zn", "Te", "Te", "Zn", "Zn", "Zn", "Zn", "Te", "Te", "Te", "Zn", "Te", "Te", "Te", "Zn", "Te", "Te", "Zn", "Sc", "Sc", "Pd", "Pd", "Pd", "Sc", "Pd", "Pd", "Pd", "Pd", "Pd", "Pd", "Pd", "Pd", "Pd", "Sc", "Sc", "Sc", "Pd", "Pd", "Pd", "Pd", "Pd", "Pd", "Sc", "Sc", "Sc", "Pd", "Pd", "Pd", "Pd", "Pd", "Pd", "Pd", "Pd", "Pd", "Sc", "Sc", "Sc", "Pd", "Pd", "Pd", "Pd", "Pd", "Pd", "Pd", "Pd", "Pd", "Sc", "Sc", "Sc", "Pd", "Pd", "Pd", "Pd", "Pd", "Pd", "Pd", "Pd", "Pd", "Sc", "Sc", "Sc", "Pd", "Pd", "Pd"], "cartesian_positions_angstrom": [[0.921, 0.387, -15.856], [5.211, 2.404, -15.845], [0.917, 8.529, -15.814], [0.917, 4.467, -15.86], [5.162, 10.604, -15.714], [5.206, 6.529, -15.665], [7.822, 10.601, -15.159], [7.866, 2.386, -15.164], [7.804, 6.525, -14.998], [3.503, 4.462, -14.888], [3.482, 0.386, -14.899], [3.486, 8.56, -14.788], [1.782, 2.469, -14.074], [6.124, 4.41, -14.053], [1.697, 10.648, -13.997], [1.755, 6.42, -14.037], [6.103, 0.319, -13.956], [6.057, 8.792, -13.866], [4.355, 2.434, -13.344], [0.039, 4.394, -13.231], [0.008, 8.573, -13.166], [0.05, 0.49, -13.181], [4.448, 6.323, -13.105], [4.231, 10.845, -13.057], [7.299, 10.721, -12.393], [7.019, 2.416, -12.207], [2.672, 4.372, -12.163], [2.489, 8.45, -12.197], [2.367, 0.958, -11.842], [0.541, 6.223, -11.686], [6.645, 7.524, -11.551], [4.295, 4.69, -9.985], [2.274, 2.878, -9.868], [4.444, 10.752, -9.8], [8.539, 10.771, -9.785], [6.446, 3.202, -9.649], [2.166, 9.477, -9.579], [0.109, 4.476, -9.49], [6.491, 9.16, -9.453], [4.243, 6.047, -7.636], [2.169, 7.693, -7.612], [6.463, 1.555, -7.585], [2.187, 1.503, -7.574], [8.629, 0.024, -7.59], [4.336, 12.218, -7.587], [0.04, 6.159, -7.486], [6.448, 7.531, -7.45], [0.0, 10.701, -5.405], [0.0, 4.586, -5.405], [4.324, 10.701, -5.405], [4.324, 4.586, -5.405], [2.162, 3.057, -5.405], [2.162, 9.172, -5.405], [6.486, 3.057, -5.405], [6.486, 9.172, -5.405], [2.162, 1.529, -3.243], [2.162, 7.643, -3.243], [6.486, 1.529, -3.243], [6.486, 7.643, -3.243], [4.324, 6.115, -3.243], [4.324, 0.0, -3.243], [0.0, 6.115, -3.243], [0.0, 0.0, -3.243], [4.324, 4.586, -1.081], [4.324, 10.701, -1.081], [0.0, 4.586, -1.081], [0.0, 10.701, -1.081], [6.486, 9.172, -1.081], [6.486, 3.057, -1.081], [2.162, 9.172, -1.081], [2.162, 3.057, -1.081], [6.486, 7.643, 1.081], [6.486, 1.529, 1.081], [2.162, 7.643, 1.081], [2.162, 1.529, 1.081], [0.0, 0.0, 1.081], [0.0, 6.115, 1.081], [4.324, 0.0, 1.081], [4.324, 6.115, 1.081], [0.0, 10.701, 3.243], [0.0, 4.586, 3.243], [4.324, 10.701, 3.243], [4.324, 4.586, 3.243], [2.162, 3.057, 3.243], [2.162, 9.172, 3.243], [6.486, 3.057, 3.243], [6.486, 9.172, 3.243], [2.162, 1.529, 5.405], [2.162, 7.643, 5.405], [6.486, 1.529, 5.405], [6.486, 7.643, 5.405], [4.324, 6.115, 5.405], [4.324, 0.0, 5.405], [0.0, 6.115, 5.405], [0.0, 0.0, 5.405], [0.02, 10.545, 7.414], [6.414, 9.178, 7.541], [4.338, 4.572, 7.552], [6.534, 3.085, 7.579], [2.171, 3.079, 7.578], [4.294, 10.719, 7.586], [0.027, 4.646, 7.594], [2.216, 9.06, 7.674], [0.05, 0.01, 9.346], [4.373, 0.223, 9.573], [8.642, 6.37, 9.603], [6.314, 7.646, 9.696], [6.632, 1.562, 9.739], [2.108, 1.56, 9.76], [4.22, 5.942, 9.827], [2.225, 7.71, 10.009], [0.057, 10.6, 11.439], [4.214, 3.992, 11.725], [6.434, 9.278, 11.764], [4.12, 11.373, 12.151], [8.247, 5.316, 12.092], [7.939, 1.478, 12.293], [2.368, 1.621, 12.937], [2.154, 9.274, 12.985], [6.604, 11.552, 12.997], [6.519, 3.466, 13.075], [6.572, 7.203, 13.088], [2.256, 5.434, 13.233], [4.866, 9.341, 13.803], [0.559, 11.787, 13.758], [0.484, 3.282, 13.854], [4.891, 1.364, 13.871], [0.487, 7.382, 13.9], [4.787, 5.427, 14.003], [3.112, 11.508, 14.683], [3.107, 3.347, 14.781], [3.094, 7.452, 14.74], [7.424, 9.471, 14.831], [7.37, 5.358, 15.03], [7.415, 1.326, 15.036], [1.372, 9.495, 15.534], [1.434, 1.341, 15.616], [5.69, 11.494, 15.666], [5.665, 7.448, 15.698], [1.386, 5.371, 15.718], [5.668, 3.327, 15.754], [3.988, 9.48, 16.603], [3.989, 1.292, 16.614], [3.986, 5.401, 16.681], [8.312, 7.447, 16.571], [8.331, 11.504, 16.517], [8.317, 3.351, 16.617], [6.599, 9.486, 17.428], [6.582, 1.308, 17.53], [6.58, 5.39, 17.523], [2.266, 7.454, 17.428], [2.279, 11.496, 17.372], [2.282, 3.337, 17.461], [0.558, 9.475, 18.332], [0.573, 1.305, 18.373], [0.556, 5.392, 18.389], [4.866, 7.442, 18.373], [4.866, 11.502, 18.358], [4.864, 3.354, 18.429], [3.161, 9.477, 19.229], [3.176, 1.31, 19.25], [3.155, 5.391, 19.272], [7.482, 7.437, 19.234], [7.49, 11.509, 19.236], [7.482, 3.341, 19.286], [5.769, 9.48, 20.084], [5.765, 1.315, 20.171], [5.749, 5.378, 20.158], [1.454, 7.437, 20.111], [1.46, 11.516, 20.091], [1.466, 3.343, 20.138], [8.385, 9.476, 20.975], [8.379, 1.323, 21.056], [8.39, 5.382, 20.994], [4.048, 7.42, 21.054], [4.053, 11.522, 21.062], [4.042, 3.341, 21.144], [2.333, 9.487, 21.832], [2.34, 1.31, 21.852], [2.33, 5.374, 21.894], [6.653, 7.429, 21.9], [6.655, 11.522, 21.917], [6.639, 3.351, 21.989]]}}], "notes_on_the_results": {"notes": ["in cell 1 the two interfaces together are rich in the semiconductor's anions, as the search could choose among a face's endings and add atoms; a real contact with fewer to draw on could have another barrier", "the chemical potentials given are in the middle of the range that the two crystals allow; the search could add or remove atoms at those, as if from a reservoir, and the interface energy includes what that gained; had the two crystals been their only source, with pure elements left over, the same cells would give about 1.1 J/m², or less if those elements reacted in turn", "the calculated gap is 0.2 to 0.4 eV narrower than the measured one"]}, "run_times": ["structure search with the learned potential PET-MAD, 2 runs (136 to 183 atoms): 1,065 to 1,210 s each on 16 vCPUs (AMD EPYC).", "r²SCAN relaxation in our DFT code (183 atoms): 135 s on 60 vCPUs (AMD EPYC).", "r²SCAN single point in our DFT code (183 atoms): 512 s on 60 vCPUs (AMD EPYC)."]}